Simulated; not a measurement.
{"formula": "C24H42As2Cl2Pt", "space_group": "P-1", "property": "relaxed structure and formation energy", "method": {"name": "r²SCAN+rVV10", "program": "dft", "known_error": "On molecular and organic crystals with hydrogen in our tests, none with a Hubbard U, it put 14 formation energies 0.1 eV per atom below their measured enthalpies, and made volumes 5% too small, on average. Its competing phases and elements may have used any of our builds. Put on one zero, their energies agreed within 0.13 meV per atom in nine of ten, but about one magnetic run in fifty ended in another state."}, "notes": ["The values with spin–orbit coupling rest on a further run, with no atom moved. All the others leave it out.", "The hull is built from a list of measured and predicted phases of these elements, in the same method. Most of those were relaxed by a learned potential and then loosely by DFT, which in a few left the potential's cell as it was.", "In our tests the cohesive energies of 22 transition metals missed by 0.4 eV per atom on average, and a compound carries its elements' errors in proportion.", "The formation energy leaves out zero-point energy, which matters with so much hydrogen.", "The cohesive energy is relative to free atoms, and not to free molecules.", "An organic compound can lie far above the hull and still keep, since its bonds change only over high barriers.", "The groups are judged by their atoms' distances, and leave out bonds to metals.", "A label such as C1 counts that element's sites, in the structure's order.", "Our list of phases has no other structure of this formula, so none was compared.", "In a crystal of molecules, the gap in r²SCAN+rVV10 was typically 35 to 45% narrower than by G₀W₀ in our tests.", "With spin–orbit coupling a gap in r²SCAN+rVV10 is usually too narrow, so it needn't be nearer the real one than the gap without."], "values": {"formation_energy_eV_per_atom": -0.107, "energy_above_hull_meV_per_atom": 136, "cohesive_energy_eV_per_atom": 4.3, "band_gap_eV": 2.86, "gap_is_direct": false, "least_direct_gap_eV": 2.89, "density_g_per_cm3": 1.88, "volume_Å3_per_atom": 9.3, "magnetic_order": "none", "formation_energy_with_spin_orbit_eV_per_atom": -0.106, "band_gap_with_spin_orbit_eV": 2.71, "least_direct_gap_with_spin_orbit_eV": 2.73, "covalent_groups_of_non_metals_per_formula_unit": {"C12H21As": 2}, "dimensions_of_bonding": 0, "is_polar": false, "nearest_neighbours_Å": {"C–H": 1.08, "C–C": 1.33, "C–As": 1.96, "Pt–Cl": 2.32}, "neighbours": {"Pt": "2 Cl at 2.32 Å and 2 As at 2.39 Å [PtCl₂As₂ square]", "C1, C3 and C12": "3 H at 1.09 to 1.10 Å and 1 C at 1.50 Å", "C2, C9 and C11": "2 H at 1.09 to 1.10 Å (108 to 110° apart), 1 C at 1.49 Å and 1 As at 1.96 to 1.97 Å (C–C–As 112 to 115°)", "C4, C8 and C10": "2 H at 1.08 to 1.09 Å (117 to 118° apart) and 1 C at 1.33 to 1.34 Å", "C5 and C6": "3 C at 1.34 to 1.50 Å", "C7": "3 C (1 at 1.33, 1 at 1.49 and 1 at 1.50 Å)", "As": "3 C (1 at 1.96 and 2 at 1.97 Å) and 1 Pt at 2.39 Å", "H1, H2, H3, H4, H5, H6, H7, H8, H9, H10, H11, H12, H13, H14, H15, H16, H17, H18, H19, H20 and H21": "1 C at 1.08 to 1.10 Å", "Cl": "1 Pt at 2.32 Å"}, "lowest_mixture_of_other_formulas": [{"formula": "CH4", "space_group": "I-43m", "share_of_atoms": 0.704, "formation_energy_eV_per_atom": -0.258, "structure_is_from": "the Materials Project"}, {"formula": "C", "share_of_atoms": 0.197}, {"formula": "HCl", "space_group": "Cmc2_1", "share_of_atoms": 0.056, "formation_energy_eV_per_atom": -0.632, "structure_is_from": "the Materials Project"}, {"formula": "PtAs2", "space_group": "Pa-3", "share_of_atoms": 0.042, "formation_energy_eV_per_atom": -0.599, "structure_is_from": "the Materials Project"}], "energy_above_that_mixture_meV_per_atom": 136}, "structure": {"cell": {"a": 8.711, "b": 9.067, "c": 9.3, "alpha": 109.58, "beta": 103.51, "gamma": 95.64}, "sites": [["Pt", "1a", 0, 0, 0], ["C", "2i", 0.0842, 0.7512, 0.6169], ["C", "2i", 0.1294, 0.1973, 0.7392], ["C", "2i", 0.1663, 0.47, 0.1512], ["C", "2i", 0.247, 0.4726, 0.7826], ["C", "2i", 0.249, 0.8461, 0.654], ["C", "2i", 0.2553, 0.318, 0.7341], ["C", "2i", 0.2872, 0.3787, 0.2039], ["C", "2i", 0.3247, 0.8393, 0.5432], ["C", "2i", 0.3273, 0.9517, 0.8237], ["C", "2i", 0.3294, 0.3807, 0.352], ["C", "2i", 0.3601, 0.2831, 0.0817], ["C", "2i", 0.3893, 0.2581, 0.6704], ["As", "2i", 0.1992, 0.1103, 0.9068], ["H", "2i", 0.005, 0.1719, 0.3654], ["H", "2i", 0.0228, 0.2443, 0.7601], ["H", "2i", 0.0429, 0.6656, 0.4946], ["H", "2i", 0.0918, 0.0922, 0.6286], ["H", "2i", 0.0817, 0.6871, 0.6975], ["H", "2i", 0.0655, 0.3904, 0.0508], ["H", "2i", 0.1174, 0.5314, 0.2478], ["H", "2i", 0.151, 0.5164, 0.83], ["H", "2i", 0.2195, 0.5586, 0.1117], ["H", "2i", 0.2705, 0.7637, 0.4193], ["H", "2i", 0.2774, 0.4497, 0.442], ["H", "2i", 0.3361, 0.559, 0.7741], ["H", "2i", 0.3413, 0.1644, 0.5521], ["H", "2i", 0.332, 0.8851, 0.903], ["H", "2i", 0.4177, 0.3138, 0.387], ["H", "2i", 0.4437, 0.9102, 0.5741], ["H", "2i", 0.4142, 0.3556, 0.0263], ["H", "2i", 0.4484, 0.0131, 0.8413], ["H", "2i", 0.4616, 0.2048, 0.7457], ["H", "2i", 0.4495, 0.2248, 0.1326], ["H", "2i", 0.4691, 0.3542, 0.6633], ["Cl", "2i", 0.2045, 0.9199, 0.1492]], "relaxed_in": "r²SCAN+rVV10", "before_relaxation": {"source": "a measured one from the Crystallography Open Database", "space_group": "P-1", "cell": {"a": 8.646, "b": 9.411, "c": 9.532, "alpha": 108.19, "beta": 102.88, "gamma": 97.6}, "sites": [["Pt", "1a", 0, 0, 0], ["C", "2i", 0.0787, 0.7524, 0.6413], ["C", "2i", 0.1243, 0.1861, 0.7363], ["C", "2i", 0.1837, 0.4639, 0.1344], ["C", "2i", 0.2387, 0.4459, 0.7565], ["C", "2i", 0.2421, 0.8479, 0.6638], ["C", "2i", 0.2474, 0.302, 0.7185], ["C", "2i", 0.2975, 0.3716, 0.1835], ["C", "2i", 0.3109, 0.8343, 0.5521], ["C", "2i", 0.3261, 0.9588, 0.8227], ["C", "2i", 0.3378, 0.3723, 0.3253], ["C", "2i", 0.3647, 0.2762, 0.0637], ["C", "2i", 0.3796, 0.2445, 0.6529], ["As", "2i", 0.1991, 0.1078, 0.902], ["H", "2i", 0.0014, 0.1829, 0.3531], ["H", "2i", 0.0309, 0.2324, 0.7541], ["H", "2i", 0.0454, 0.6702, 0.5403], ["H", "2i", 0.0842, 0.098, 0.638], ["H", "2i", 0.0855, 0.7076, 0.7219], ["H", "2i", 0.0895, 0.3956, 0.0512], ["H", "2i", 0.1472, 0.5202, 0.2218], ["H", "2i", 0.153, 0.4789, 0.7963], ["H", "2i", 0.2395, 0.5368, 0.0978], ["H", "2i", 0.2562, 0.7633, 0.4516], ["H", "2i", 0.2938, 0.433, 0.4001], ["H", "2i", 0.3181, 0.5177, 0.7442], ["H", "2i", 0.3308, 0.1647, 0.5513], ["H", "2i", 0.3495, 0.901, 0.8929], ["H", "2i", 0.4108, 0.3121, 0.3529], ["H", "2i", 0.4154, 0.8954, 0.5717], ["H", "2i", 0.4158, 0.3426, 0.0164], ["H", "2i", 0.4314, 0.015, 0.8227], ["H", "2i", 0.4442, 0.2018, 0.7214], ["H", "2i", 0.4504, 0.2335, 0.1138], ["H", "2i", 0.45, 0.3295, 0.6433], ["Cl", "2i", 0.2037, 0.9218, 0.1393]]}}, "measured": ["Measured at 173 K: a = 8.646 Å, b = 9.411 Å, c = 9.532 Å, α = 108.19°, β = 102.88° and γ = 97.60° (Phadnis et al., New Journal of Chemistry, 2003; COD 7050610). The relaxed volume is 5.8% smaller. In the measured cell, the relaxed fractional coordinates put every atom but H within 0.28 Å of its measured place, and every H within 0.45 Å. A measured place of H is often rough, above all where it was found with X-rays, which hardly see H and put it too near the atom that it is bonded to."], "notes_on_the_results": {"notes": ["DFT reaches this structure both by itself and after a learned potential has taken the relaxation's first steps. No distortion of lower symmetry was looked for, except any that an order of spins or orbitals brings, so the crystal may be unstable against one.", "Its volume ends 6% smaller than in the measured structure from which it began. The calculation leaves out thermal and zero-point expansion.", "The strongest bonds, judged by their lengths, form separate PtC₂₄As₂H₄₂Cl₂ groups, and the shortest contact between those is H–H at 2.23 Å. Between atoms other than H it is C–C at 3.45 Å.", "The formation energy is relative to fcc Pt, graphite, grey As, H₂ molecules and Cl₂ molecules.", "No moments survive from a start with parallel spins.", "The band gap is indirect, from the zone-boundary point k = (0.5, 0.5, −0.5) to Γ. The least direct gap lies at Γ. Here k is in the reciprocal axes of the conventional cell."]}, "run_times": {"relaxation_and_ground_state": ["The learned potential PET-MAD, first guess at the structure, which DFT may not use (71 atoms): 39 s on 4 vCPUs (AMD EPYC).", "r²SCAN+rVV10 single point, 3 runs (71 atoms, 18 k-points): from 9 s to 27 s (spin-polarised) on 16 vCPUs (Intel Xeon), summing to 53 s.", "r²SCAN+rVV10 relaxation, 4 runs (71 atoms): from 7 s (18 k-points, 2 steps) to 93 s (18 k-points, 14 steps) on 16 vCPUs, summing to 2.5 min.", "r²SCAN+rVV10 single point with band energies, 2 runs (71 atoms, 18 k-points): 10 s (bands at 29 k-points) and 16 s (bands at 76 k-points) on 16 vCPUs (AMD EPYC).", "r²SCAN+rVV10+SOC single point with band energies, 2 runs (71 atoms, 18 k-points): 36 s (with a search for the band edges over many further k-points) and 52 s (bands at 12 k-points) on 16 vCPUs (Intel Xeon).", "Together these used 87 vCPU-minutes."]}}